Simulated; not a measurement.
{"formula": "Y2RhPt3Ge4", "space_group": "P-4m2", "property": "relaxed structure and formation energy", "method": {"name": "r²SCAN", "program": "dft", "known_error": "On alloys and other crystals with few anions or none in our tests, it missed measured formation enthalpies by 0.05 eV per atom and volumes by 1.5% on average. Its competing phases and elements may have used any of our builds. Put on one zero, their energies agreed within 0.13 meV per atom in nine of ten, but about one magnetic run in fifty ended in another state."}, "notes": ["A learned potential took the relaxation's first steps, and DFT finished it. No distortion of lower symmetry was looked for, except any that an order of spins or orbitals brings, so the crystal may be unstable against one.", "The values with spin–orbit coupling rest on a further run, with no atom moved. All the others leave it out.", "The hull is built from a list of measured and predicted phases of these elements, in the same method. Most of those were relaxed by a learned potential and then loosely by DFT, which in a few left the potential's cell as it was.", "In our tests the cohesive energies of 22 transition metals missed by 0.4 eV per atom on average, and a compound carries its elements' errors in proportion.", "The states at the Fermi level are averaged over about 0.1 eV.", "A label such as Pt1 counts that element's sites, in the structure's order.", "The formation energy is relative to hcp Y (ferromagnetic in r²SCAN, unlike the real metal; the moments lower that metal by about 40 meV per Y atom), fcc Rh, fcc Pt and diamond Ge.", "Our list of phases has no other structure of this formula, so none was compared."], "structure": {"cell": {"a": 4.132, "c": 10.595}, "sites": [["Y", "2g", 0, 0.5, 0.2445], ["Rh", "1a", 0, 0, 0], ["Pt", "1b", 0.5, 0.5, 0], ["Pt", "2g", 0, 0.5, 0.6372], ["Ge", "1c", 0.5, 0.5, 0.5], ["Ge", "1d", 0, 0, 0.5], ["Ge", "2g", 0, 0.5, 0.8663]], "relaxed_in": "r²SCAN", "before_relaxation": {"source": "a calculated one from the Alexandria database", "space_group": "P-4m2", "cell": {"a": 4.132, "c": 10.836}, "sites": [["Y", "2g", 0, 0.5, 0.2424], ["Rh", "1a", 0, 0, 0], ["Pt", "1b", 0.5, 0.5, 0], ["Pt", "2g", 0, 0.5, 0.6412], ["Ge", "1c", 0.5, 0.5, 0.5], ["Ge", "1d", 0, 0, 0.5], ["Ge", "2g", 0, 0.5, 0.866]]}}, "values": {"formation_energy_eV_per_atom": -0.952, "energy_above_hull_meV_per_atom": 17, "cohesive_energy_eV_per_atom": 5.58, "band_gap_eV": 0.0, "states_at_fermi_level_per_eV_per_atom": 0.49, "unenhanced_sommerfeld_coefficient_mJ_per_K2_per_mol_of_atoms": 1.15, "density_g_per_cm3": 10.62, "volume_Å3_per_atom": 18.09, "magnetic_order": "none", "formation_energy_with_spin_orbit_eV_per_atom": -0.943, "band_gap_with_spin_orbit_eV": 0.0, "states_at_fermi_level_with_spin_orbit_per_eV_per_atom": 0.46, "dimensions_of_bonding": 3, "is_polar": false, "nearest_neighbours_Å": {"Pt–Ge": 2.43, "Rh–Ge": 2.5, "Y–Ge": 3.15}, "neighbours": {"Y": "8 Ge (4 at 3.15 and 4 at 3.41 Å), 6 Pt (4 at 3.18 and 2 at 3.31 Å) and 2 Rh at 3.31 Å [1 more Ge at 4.01 Å]", "Rh": "4 Ge at 2.50 Å, 4 Pt at 2.92 Å and 4 Y at 3.31 Å", "Pt1": "4 Ge at 2.50 Å, 4 Rh at 2.92 Å and 4 Y at 3.31 Å", "Pt2": "5 Ge (1 at 2.43 and 4 at 2.53 Å) and 4 Y at 3.18 Å", "Ge1 and Ge2": "4 Pt at 2.53 Å, 4 Ge at 2.92 Å and 4 Y at 3.41 Å [distorted cuboctahedron]", "Ge3": "3 Pt (1 at 2.43 and 2 at 2.50 Å), 2 Rh at 2.50 Å and 4 Y at 3.15 Å"}, "lowest_mixture_of_other_formulas": [{"formula": "YPtGe", "space_group": "Pmmn", "share_of_atoms": 0.6, "formation_energy_eV_per_atom": -1.237, "structure_is_by_analogy": true}, {"formula": "RhPtGe2", "space_group": "P2_1/m", "share_of_atoms": 0.4, "formation_energy_eV_per_atom": -0.569, "structure_is_from": "OQMD"}], "energy_above_that_mixture_meV_per_atom": 17}, "notes_on_the_results": {"notes": ["No lower state came from starting with parallel or opposed spins."]}, "run_times": {"relaxation_and_ground_state": ["The learned potential PET-MAD, first guess at the structure, which DFT may not use (10 atoms): 15 s on 4 vCPUs (AMD EPYC).", "r²SCAN single point, 8 runs (10 atoms): from 12 s (196 k-points, light settings) to 24 s (486 k-points) on 4 vCPUs (AMD EPYC), summing to 2.5 min.", "r²SCAN single point, 3 runs (20 atoms, spin-polarised, light settings): from 16 s (100 k-points) to 29 s (128 k-points) on 16 vCPUs (AMD EPYC), summing to 63 s.", "r²SCAN relaxation (10 atoms, 200 k-points, 5 steps): 29 s on 4 vCPUs (AMD EPYC).", "r²SCAN single point with band energies (10 atoms, 256 k-points, bands at 126 k-points): 11 s on 16 vCPUs (AMD EPYC).", "r²SCAN single point with density of states (10 atoms, 147 k-points, 1,176-point k-mesh for the density of states): 34 s on 4 vCPUs (AMD EPYC).", "r²SCAN+SOC single point with density of states (10 atoms, 147 k-points, 1,176-point k-mesh for the density of states): 32 s on 16 vCPUs (AMD EPYC).", "Together these used 43 vCPU-minutes."]}}